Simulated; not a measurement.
{"formula": "GaN", "space_group": "F-43m", "property": "relaxed structure and ground state", "method": {"name": "BLYP", "program": "dft", "in_general": "The crystal is relaxed with density functional theory in a plane-wave PAW code, using BLYP, a GGA functional, with spin. DFT starts from a learned potential's guess (PET-MAD or PET-OMat) where that lies near the starting structure, and from the starting structure too where the guess goes far. A few collinear magnetic orders are tried wherever a moment survives, and the relaxation keeps the starting symmetry unless such an order lowers it. All this is at 0 K, for perfectly ordered crystals, without zero-point energy, spin–orbit coupling, a Hubbard U or long-range dispersion forces."}, "values": {"volume_Å3_per_atom": 12.14, "density_g_per_cm3": 5.73, "formation_energy_eV_per_atom": -0.345, "band_gap_eV": 1.43, "least_direct_gap_eV": 1.43, "magnetic_order": "none"}, "structure": {"cell": {"a": 4.596}, "sites": [["Ga", "4a", 0, 0, 0], ["N", "4c", 0.25, 0.25, 0.25]], "relaxed_in": "BLYP", "starting_structure": "a calculated one from the Open Quantum Materials Database", "before_relaxation": {"space_group": "F-43m", "cell": {"a": 4.516}, "sites": [["Ga", "4a", 0, 0, 0], ["N", "4c", 0.25, 0.25, 0.25]]}}, "notes_on_the_results": {"notes": ["Relaxed GaN: space group F-43m, 2 atoms in the primitive cell, 12.14 Å³ per atom, 5.73 g/cm³", "Neighbours: Ga has 4 N at 1.99 Å [GaN₄ tetrahedron]. N has 4 Ga at 1.99 Å. The shortest Ga–Ga distance is 3.25 Å.", "Formation energy: −0.345 eV per atom, from α-Ga (space group Cmce) and N₂ molecules.", "Magnetism: no moments survive from a start with parallel spins.", "Band gap (BLYP): 1.43 eV, direct, at Γ."]}, "run_times": {"this_calculation": ["BLYP single point, 2 runs (2 atoms): 2 s (7×7×7 k-mesh, spin-polarised) and 2 s (12×12×12 k-mesh) on 4 vCPUs (AMD EPYC).", "BLYP relaxation (2 atoms, 7×7×7 k-mesh, 7 steps): 4 s on 4 vCPUs (AMD EPYC).", "BLYP single point with band energies, 2 runs (2 atoms, 7×7×7 k-mesh): 1 s (bands at 2 k-points) and 2 s (bands at 96 k-points) on 4 vCPUs (AMD EPYC).", "Together these used 44 vCPU-seconds."]}}